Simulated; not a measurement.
{"property": "core-level binding energies and their shifts (XPS)", "surface": "AlN(0001), with NH₂ on three in four of the top Al atoms and NH₃ on the rest", "species": "CF2 (difluorocarbene), after a reaction on the surface. It has become CHF2 (with H from the slab, bonded to the surface's N). Within the slab 1 N–H bond opened.", "structure_from": "r²SCAN+rVV10 in our DFT code relaxed it, after a search with a learned potential. That search was for the whole adsorbate and met this product on the way, so other products may lie lower, and the barrier to it wasn't calculated. In that functional it lies at -2.91 eV from the clean slab and the free adsorbate.", "series": ["Core levels of the products of the adsorption of CF2 on NHx-ended nitrides, changing the nitride", "Core levels of the products of the adsorption of CF2 on AlN(0001), changing how the surface is ended"], "slab": "The slab was cut from the bulk crystal, with 4 bilayers, and H on three in four of the back's N atoms, which fills its bands. The lowest 2 bilayers and those H are held. The best arrangements from annealing with the learned potential PET-MAD-S were at most 0.01 eV lower in DFT. Here its cell has 60 N, 48 Al, 36 H, C and 2 F in all, on 1.00 nm², which makes 1.00 of the added species per nm². The slab is undoped, so the field of the crystal's spontaneous polarisation isn't screened by carriers. Its lowest empty level lies at its back, which narrows its gap and can take an adsorbate's electron.", "definition": "A binding energy is the energy that takes one electron out of that atom's core shell, with the other electrons relaxed and the nuclei held, as in the main line of an X-ray photoelectron spectrum (XPS). It counts from the clean face's vacuum level, with the substrate's own lines held where they are on the clean face, as spectra are aligned in practice. A measured spectrum counts from the sample's Fermi level, and so lies several eV lower, so it's the distances between the lines here, the substrate's included, that compare with one. A shift is this line less the other, so that a positive one is a higher binding energy. Its initial-state part is the change in the depth of the shell's Kohn–Sham level without a hole, and its final-state part is the rest, which is negative where the hole is better screened. Satellites, multiplets and vibrations are left out.", "method": "Plane-wave PAW DFT in VASP 6.6.1, in r²SCAN, HSE06 and PBEsol, all on that one structure, with a cutoff of 450 eV, real-space projectors, Gaussian smearing of 0.05 eV, the Γ point, and the Coulomb kernel cut off across the vacuum. The PAW files are N_GW, Al_GW, H, C and F. Each energy is the difference of two self-consistent total energies, with and without the hole (ΔSCF). The hole is spherical and has no spin, and the rest of the core is frozen. The runs have no spin. The electron leaves the slab. Our own classical correction turns the thin slab, with a hole in every cell, into a thick solid with one hole. It treats the hole as a charge in a layered dielectric (after Komsa and Pasquarello, Phys. Rev. Lett. 110, 095505, 2013), whose permittivity is the slab's own answer to a field in r²SCAN. With a hole the bands' fillings are held, with few or no empty bands, so VASP's warnings of too few bands and of their order are expected. The energy is minimised until a step gains under 3 meV, or for at most 16 steps (twice, if those still gain over 30), in PBEsol from the ground state's orbitals, and then in each other functional from the last one's. That aims at the state which grows out of the ground state, though where the hole pulls an empty level down, electrons can drift into it. Charges are Bader's, from critic2, and count the hole's own. They're only a rough guide to a shift, since a hole makes its atom's basin swell, and the border between two atoms of one element moves easily. So a species' gain of Bader electrons overstates what the hole draws from the slab, most of all where its atom is bonded to the surface. A bond here is a distance within about 0.4 Å of the sum of two covalent radii.", "scale": "The calculation gives only differences, so each functional is made to match one measured line of each element, which no shift depends on: C 1s at 290.84 eV in CH4 gas (as given by Wang and Chong, 2025); F 1s at 694.31 eV in HF gas (as given by Beach, 1985); N 1s at 405.52 eV in NH3 gas (as given by Jana and Herbert, 2023); Al 2p3/2 at 72.7 eV from the Fermi level in aluminium (as given by Preobrajenski et al., 2021), with HSE06 made to match r²SCAN on AlCl3 gas instead. ", "known_errors": "Our lab check was on OH, water and small molecules on oxides, half of them on TiO₂. r²SCAN missed 14 measured shifts between two lines of one element in one sample by 0.30 eV on average, or 11% of their mean size (HSE06 by 0.31 eV and PBEsol by 0.29 eV), and by 1.1 at most, and had the right sign in 14 of the 14 of 0.2 eV or more. It missed 4 distances between lines of unlike elements by 0.34 eV on average, or 0.16% (HSE06 by 0.26 eV and PBEsol by 0.53 eV), and by 0.5 at most. That met our own marks. It had no case like this one, with such a species on this sort of substrate, so these values' errors may be larger. The scale of Al is set in a metallic crystal, and carries over to other materials less well. On such scales r²SCAN's binding energies of gases were off from measurements by -0.1 to +0.1 eV for Sn, -1.2 to -0.3 eV for Ti, -1.1 to -0.3 eV for Cr, +0.3 to +0.4 eV for Fe and +0.2 to +0.9 eV for Co (at most 0.3%), and no other element was tested. A distance between such a line and another element's has that error too, and shifts between like compounds should be surer. On the molecules by which we chose the PAW files, r²SCAN's shifts differed on average from those of all-electron PySCF, whose whole core relaxes, by 0.05 eV for C (1%; 10 molecules; 0.03 eV in the final-state part alone), 0.03 eV for F (3%; 8 molecules; 0.01 eV in the final-state part alone), 0.04 eV for N (1%; 8 molecules; 0.02 eV in the final-state part alone) and 0.15 eV for Al (6%; 6 molecules; 0.09 eV in the final-state part alone). In tests on a few insulators and semiconductors, a line moved by 0.03 eV on average and 0.16 at most with the holes twice as far apart, at the same coverage (21 holes, in PBEsol); by 0.03 eV on average and 0.10 at most with a thicker slab (9 holes, in PBEsol); by 0.01 eV on average and 0.08 at most with a finer k-mesh (15 holes, in PBEsol); by 0.03 eV on average and 0.13 at most with a cutoff of 600 eV and exact projectors (9 holes, in r²SCAN). Between our thin slabs of one compound, the distance of the substrate's own lines from each other varies by up to about 0.4 eV (0.7 in SrTiO₃). No shift of a surface species from a free molecule was checked against measurements, and such a one also has the error of the face's vacuum level. The lines are for this coverage, and include the field of the species in the other cells. In three PBEsol tests outside metals, a quarter of the coverage moved a line by 0.14 to 0.37 eV, or 14 to 27% of the species' change to the vacuum level. A line also depends on its structure: bonds 0.02 Å shorter moved one molecule's Hf 4f by 0.22 eV.", "substrate": {"about": "Its own lines are of a hole on one atom near the clean slab's middle, which is only 6 Å under its outermost atoms, moved by their initial-state shifts to the mean of that element's atoms there.", "doubt": "This polar slab has a field of its own, which tilted the inner levels by about 0.38 eV a bilayer in a PBEsol test of one ending. That lowers the top's lines against the substrate's own by roughly 0.55 eV, which isn't taken out, and can be most of a shift.", "binding_energy_eV": {"Al 2p3/2": {"r²SCAN": 77.44, "HSE06": 77.35, "PBEsol": 77.28}, "N 1s": {"r²SCAN": 400.7, "HSE06": 400.76, "PBEsol": 400.84}}, "standard_deviation_of_those_atoms'_levels_in_r²SCAN_eV": {"Al": 0.2, "N": 0.01}, "electronic_permittivity_in_the_slab's_middle_in_r²SCAN": 4.3, "change_of_the_vacuum_level_from_the_clean_face's_in_r²SCAN_eV": 0.7}, "lines": [{"line": "C 1s", "atom": "C1", "which_is": "C in CHF2, bonded to H and 2 F, and to N of the surface", "atoms_like_it_with_itself": 1, "bond_lengths_ang": {"H": [1.08], "F": [1.41, 1.43], "surface N": [1.36]}, "height_over_the_clean_face's_outermost_heavy_atom_ang": 1.3, "binding_energy_eV": {"r²SCAN": 293.76, "HSE06": 293.98, "PBEsol": 293.56}, "shifts": [{"from": "free CF2's C bonded to 2 F", "eV": {"r²SCAN": -4.44, "HSE06": -4.58, "PBEsol": -4.56}, "initial-state_part_in_r²SCAN_eV": -1.65, "final-state_part_in_r²SCAN_eV": -2.79}], "in_r²SCAN": {"bader_charge_without_and_with_the_hole_e": [1.51, 0.39], "species'_gain_of_bader_electrons_with_the_hole": 0.95, "correction_for_the_hole's_images_already_included_eV": 3.5}}, {"line": "F 1s", "atom": "F2", "which_is": "F in CHF2, bonded to C", "atoms_like_it_with_itself": 2, "bond_lengths_ang": {"C": [1.43]}, "hydrogen_bonds": ["accepted from N, 2.05 Å from the H", "accepted from N, 2.08 Å from the H"], "height_over_the_clean_face's_outermost_heavy_atom_ang": 2.0, "binding_energy_eV": {"r²SCAN": 690.35, "HSE06": 690.32, "PBEsol": 690.36}, "shifts": [{"from": "free CF2's F bonded to C", "eV": {"r²SCAN": -5.14, "HSE06": -5.14, "PBEsol": -5.17}, "initial-state_part_in_r²SCAN_eV": -3.09, "final-state_part_in_r²SCAN_eV": -2.05}], "in_r²SCAN": {"bader_charge_without_and_with_the_hole_e": [-0.68, 0.04], "species'_gain_of_bader_electrons_with_the_hole": 0.33, "range_of_the_like_atoms'_initial-state_shifts_from_this_one_eV": [0.0, 0.09], "correction_for_the_hole's_images_already_included_eV": 3.61}}, {"line": "N 1s", "atom": "N3", "which_is": "surface N bonded to H and Al, and to C of the species", "atoms_like_it_with_itself": 1, "bond_lengths_ang": {"H": [1.03], "Al": [1.88], "species C": [1.36]}, "hydrogen_bonds": ["accepted from N, 2.26 Å from the H", "donated to N, 2.00 Å from the H", "accepted from N, 2.34 Å from the H"], "height_over_the_clean_face's_outermost_heavy_atom_ang": 0.0, "binding_energy_eV": {"r²SCAN": 402.11, "HSE06": 402.12, "PBEsol": 402.16}, "shifts": [{"from": "the substrate's own line", "eV": {"r²SCAN": 1.4, "HSE06": 1.36, "PBEsol": 1.32}, "initial-state_part_in_r²SCAN_eV": 0.47, "final-state_part_in_r²SCAN_eV": 0.93}], "in_r²SCAN": {"bader_charge_without_and_with_the_hole_e": [-1.61, -1.38], "correction_for_the_hole's_images_already_included_eV": 3.35}}], "agreement_of_the_functionals": {"shifts_whose_sign_they_agree_on": 3, "shifts_whose_sign_they_disagree_on": 0, "their_mean_span": "0.09 eV, or 2% of the shifts' mean size"}, "clean_face's_top_atoms'_binding_energies_in_r²SCAN_eV": ["N bonded to 2 H and Al, 0.0 Å deep: 401.50", "N bonded to 3 H and Al, 0.0 Å deep: 403.39", "N bonded to 4 Al, 2.5 Å deep: 400.50"], "structure": {"about": "In Å, with z along the outward normal. The atoms with lines are numbered, and the rest of the species and the slab's nearest atoms follow.", "cell_ang": [[10.752, 0.0, 0.0], [-5.376, 9.311, 0.0], [0.0, 0.0, 24.0]], "atoms": ["C1 0.00 0.00 0.00", "F2 -1.19 0.31 0.74", "N3 -0.06 0.48 -1.27", "H 0.16 -1.07 0.11", "F 0.96 0.65 0.79", "H -0.13 1.50 -1.20", "Al 0.05 0.21 -3.12", "H -0.75 -2.33 -1.05", "H 2.02 1.40 -0.75", "H -2.06 1.41 -0.75", "H -2.26 -0.80 -0.66", "H 1.75 -1.83 -1.06", "N 0.12 -2.80 -1.32", "H 2.73 -0.43 -0.94", "H 0.86 2.96 -0.73", "H 0.09 -3.68 -0.83", "N 2.65 -1.38 -1.31", "N -0.82 1.79 -3.74", "N 2.83 1.62 -1.30", "N 0.19 3.47 -1.29", "N -2.75 1.92 -1.30", "N -2.62 -1.50 -1.29", "N 1.84 0.22 -3.76", "N -0.83 -1.32 -3.75", "H -0.62 3.68 -0.71", "H 3.41 2.25 -0.76", "H -3.68 1.56 -1.05", "Al 0.09 3.35 -3.13", "Al -2.62 1.79 -3.22"]}, "run_times": ["the ground state of a slab in VASP, in PBEsol and then r²SCAN and then HSE06, with its answer to a field (147 atoms): 1,137 s on 16 vCPUs (AMD EPYC).", "a core hole of a slab in VASP, in PBEsol and then r²SCAN and then HSE06, 3 runs (147 atoms): 419 to 523 s each on 16 vCPUs (AMD EPYC)."]}